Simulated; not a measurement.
{"formula": "AgPdV2S4", "space_group": "P-3m1", "property": "orbital make-up of the electronic states", "method": {"name": "r²SCAN, with Löwdin's projections of the states", "program": "our DFT code", "known_error": "In our tests on 61 crystals, our DFT code and VASP agreed within 0.05 eV on a centre and 1 point on a share nine times in ten, but another choice of orbitals often changes a share by 10 to 60% of itself, and typically moves a centre by 0.1 eV, or by 0.3 for an early metal's d and 0.7 for a metal's p."}, "notes": ["Our DFT code projects the states on free atoms' orbitals, made orthogonal by Löwdin's method, and our own script averages over energy, so counts and shares are approximate.", "A shell's centre is the mean energy of the middle 80% of its filled states, over all its element's atoms, and its marks are the means around their 10% and 90% points. Its count includes its share of the bonds, so a formally empty shell has one too.", "Energies are from the Fermi level, and states are counted down to −12 eV, or −17 for V 3d and S 3p. A shell may have gaps between its marks, so its centre is a mean and needn't be a level. Weight in a distant band can pull a mark far out, and the centre too.", "Densities of states are of both spins, and are converged to about 5%, except beside narrow peaks and in dips. Those at the Fermi level are averaged over about 0.1 eV, so beside a steep edge they take in its tail.", "The rest of the states lies in shells that aren't named, such as most elements' outer s, or in no orbital, as between the atoms. Most metals' empty p shells aren't projected on, so their neighbours' counts and shares take in part of that weight.", "The remaining notes are on the crystal's structure and ground state.", "Without a U, r²SCAN can turn an insulating sulfide or selenide with moments into a metal, as r²SCAN did GaV₄S₈ in our tests, though most such metals had no gap in HSE06 either.", "r²SCAN can give a metal moments that are too large, or that the real one lacks, and can choose the wrong order."], "caution": "The crystal's structure or ground state is in some doubt; see the notes after the results.", "values": {"filled_shells": {"Ag 4d": {"electrons_per_atom": 9.8, "centre_eV": -4.85, "lower_mark_eV": -6.0, "upper_mark_eV": -3.5}, "Pd 4d": {"electrons_per_atom": 9.1, "centre_eV": -2.23, "lower_mark_eV": -4.3, "upper_mark_eV": -1.1}, "V 3d": {"electrons_per_atom": 3.9, "centre_eV": -2.37, "lower_mark_eV": -7.0, "upper_mark_eV": -0.3}, "S 3p": {"electrons_per_atom": 4.5, "centre_eV": -4.22, "lower_mark_eV": -6.6, "upper_mark_eV": -2.0}}, "states_at_the_fermi_level_per_eV_per_atom": 0.44, "mean_states_per_eV_per_atom_in_ranges_from_the_fermi_level": {"−1.5 to 0 eV": 0.56, "−0.3 to 0 eV": 0.55, "0 to 0.3 eV": 0.32, "0 to 1.5 eV": 0.33}, "shares_at_the_fermi_level_percent": {"V 3d": 54, "Pd 4d": 23, "S 3p": 13, "the rest": 10}, "states_at_the_fermi_level_per_eV_per_atom_of_its_element": {"Ag 4d": 0.011, "Pd 4d": 0.81, "V 3d": 0.94, "S 3p": 0.12}}, "structure": {"cell": {"a": 3.185, "c": 15.158}, "sites": [["Ag", "1a", 0, 0, 0], ["Pd", "1b", 0, 0, 0.5], ["V", "2d", "1/3", "2/3", 0.2538], ["S", "2c", 0, 0, 0.1586], ["S", "2c", 0, 0, 0.3493]], "relaxed_in": "r²SCAN", "starting_structure": "a calculated one from the Open Quantum Materials Database"}, "ground_state": {"method": "r²SCAN", "program": "our DFT code", "energy_above_hull_meV_per_atom": 78, "magnetic_order": "antiferromagnetic", "kind_of_order_is_decided_in_this_method": false}, "notes_on_the_results": {"notes": ["Within 1.5 eV of the Fermi level the density of states, per eV and atom and averaged over about 0.1 eV, is highest (0.94) at −1.45 eV. Within 1.5 eV of the Fermi level it is lowest (0.17) at +0.40 eV.", "The remaining notes are on the crystal's structure and ground state.", "The magnetic order is undecided, since the lowest states are too close to rank with confidence.", "In its magnetic order, a distortion shifts atoms by up to 0.02 Å, which is averaged out in the structure that is given."]}, "run_times": {"this_property": ["Our DFT code, r²SCAN single point with density of states (16 atoms, 847 k-points, 5,292-point k-mesh for the density of states, spin-polarised): 6.5 min on 32 vCPUs (Intel Xeon).", "Our DFT code, r²SCAN single point with density of states (16 atoms, 847 k-points, 5,292-point k-mesh for the density of states, spin-polarised): 9.6 min on 16 vCPUs (AMD EPYC).", "Together these used 6.0 vCPU-hours."]}}